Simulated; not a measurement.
{"formula": "Y6PoO12", "space_group": "R-3", "property": "relaxed structure and formation energy", "method": {"name": "r²SCAN", "program": "our DFT code", "known_error": "On oxides and halides in our tests, it missed measured formation enthalpies by 0.07 eV per atom and volumes by 1% on average."}, "notes": ["A learned potential took the relaxation's first steps, and DFT finished it. No distortion of lower symmetry was looked for, except any that an order of spins or orbitals brings, so the crystal may be unstable against one.", "The values with spin–orbit coupling rest on a further run, with no atom moved. All the others leave it out. In our tests on six compounds, our DFT code and VASP differed by 0.01 eV per atom on average in the coupling's effect on the formation energy.", "The hull is built from a list of measured and predicted phases of these elements, in the same method. Most of those were relaxed by a learned potential and then loosely by DFT, which in a few left the potential's cell as it was.", "In our tests the cohesive energies of 22 transition metals missed by 0.4 eV per atom on average, and a compound carries its elements' errors in proportion.", "Without spin–orbit coupling, which lowers free atoms of Tl, Pb, Bi and Po, the cohesive energy is too high.", "The density takes Po's mass number as 209.", "A label such as O1 counts that element's sites, in the structure's order.", "Our list of phases has no other structure of this formula, so none was compared.", "Nearly all the compounds of Po from which the hull is built are copies of like elements' compounds, so a missing competing phase is likelier than usual.", "Polonium has no stable isotope, so this crystal is radioactive."], "caution": "Some of these results are doubtful; see the notes after them.", "structure": {"cell": {"a": 9.882, "c": 9.393}, "sites": [["Y", "18f", 0.0392, 0.2517, 0.6425], ["Po", "3a", 0, 0, 0], ["O", "18f", 0.0307, 0.2223, 0.3996], ["O", "18f", 0.0409, 0.1944, 0.8866]], "relaxed_in": "r²SCAN", "before_relaxation": {"source": "a guess, made by putting other elements into another crystal's structure, with its cell estimated from like compounds, by learned potentials and a fit to DFT's volumes", "space_group": "R-3", "cell": {"a": 9.88, "c": 9.412}, "sites": [["Y", "18f", 0.0387, 0.2511, 0.6424], ["Po", "3a", 0, 0, 0], ["O", "18f", 0.0304, 0.2223, 0.3998], ["O", "18f", 0.0408, 0.1955, 0.8868]]}}, "values": {"formation_energy_eV_per_atom": -3.293, "energy_above_hull_meV_per_atom": 0, "cohesive_energy_eV_per_atom": 6.5, "band_gap_eV": 1.84, "gap_is_direct": false, "least_direct_gap_eV": 1.98, "density_g_per_cm3": 5.86, "volume_Å3_per_atom": 13.94, "magnetic_order": "none", "formation_energy_with_spin_orbit_eV_per_atom": -3.255, "band_gap_with_spin_orbit_eV": 1.88, "least_direct_gap_with_spin_orbit_eV": 2.01, "dimensions_of_bonding": 3, "is_polar": false, "nearest_neighbours_Å": {"Po–O": 2.05, "Y–O": 2.2}, "neighbours": {"Y": "7 O at 2.20 to 2.69 Å", "Po": "6 O at 2.05 Å [PoO₆ octahedron, angles 84 to 96°]", "O1": "4 Y at 2.20 to 2.30 Å", "O2": "1 Po at 2.05 Å and 3 Y (1 at 2.36, 1 at 2.41 and 1 at 2.69 Å)"}, "shortest_distances_of_other_pairs_Å": {"Y–Y": 3.54, "Y–Po": 3.66}, "lowest_mixture_of_other_formulas": [{"formula": "Y2O3", "space_group": "Ia-3", "share_of_atoms": 0.526, "formation_energy_eV_per_atom": -3.871, "structure_is_from": "the Materials Project"}, {"formula": "Y2PoO6", "space_group": "P2/c", "share_of_atoms": 0.474, "formation_energy_eV_per_atom": -2.546, "structure_is_by_analogy": true}], "energy_above_that_mixture_meV_per_atom": -50}, "notes_on_the_results": {"notes": ["Through its 7 O, Y shares edges with 8 Y and 1 Po, and corners with 2 Y and 1 Po. Through its 6 O, Po shares edges with 6 Y, and corners with 6 Y.", "The formation energy is relative to hcp Y (ferromagnetic in r²SCAN, unlike the real metal; the moments lower that metal by about 40 meV per Y atom), simple cubic Po and O₂ molecules.", "The relaxed crystal is itself among the listed phases, one built by analogy with a form of Y₆TeO₁₂.", "No moments survive from a start with parallel spins.", "The band gap is indirect, from a point near k = (0.56, −0.41, 0.16) to Γ. The least direct gap lies at Γ. Here k is in the reciprocal axes of the conventional cell.", "Spin–orbit coupling narrows the gap in r²SCAN little, if at all. In our tests on such compounds of Pb, Bi or Po, that gap was typically 20 to 30% narrower than HSE06's, which may itself be too wide."]}, "run_times": {"relaxation_and_ground_state": ["The learned potential PET-MAD, first guess at the structure, which DFT may not use (19 atoms): 22 s on 4 vCPUs (AMD EPYC).", "Our DFT code, r²SCAN single point, 2 runs (19 atoms): 7 s (3×3×3 k-mesh) and 28 s (54 k-points, spin-polarised) on 4 vCPUs (Intel Xeon).", "Our DFT code, r²SCAN single point (19 atoms, 160 k-points): 6 s on 16 vCPUs (Intel Xeon).", "Our DFT code, r²SCAN relaxation (19 atoms, 54 k-points, 7 steps): 27 s on 16 vCPUs (Intel Xeon).", "Our DFT code, r²SCAN single point with band energies (19 atoms, 54 k-points, bands at 63 k-points): 11 s on 16 vCPUs (Intel Xeon).", "Our DFT code, r²SCAN single point with band energies (19 atoms, 54 k-points, bands at 18 k-points): 12 s on 4 vCPUs (Intel Xeon).", "Our DFT code, r²SCAN+SOC single point with band energies (19 atoms, 3×3×3 k-mesh, bands at 11 k-points): 22 s on 16 vCPUs (AMD EPYC).", "Together these used 22 vCPU-minutes."]}}